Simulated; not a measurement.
{"defect": "Si in place of Ga", "place": "5.8 Å into the Al₀.₂₅Ga₀.₇₅N from interface 1, the metal face, (0001), of Al₀.₂₅Ga₀.₇₅N under Si₃N₄", "stack": "Si₃N₄ on the polar faces of Al₀.₂₅Ga₀.₇₅N", "series": ["Si on the Ga site of Al₀.₂₅Ga₀.₇₅N in a stack of Si₃N₄ on the polar faces of Al₀.₂₅Ga₀.₇₅N, by its depth at interface 2, the N face, (000-1), of Al₀.₂₅Ga₀.₇₅N under Si₃N₄"], "model": "The clean cell has 292 atoms and is 11.5 × 11.5 Å in the plane. It repeats 12 Å of Al₀.₂₅Ga₀.₇₅N and 11 Å of amorphous Si₃N₄, with no vacuum. In the plane the Al₀.₂₅Ga₀.₇₅N has r²SCAN's lattice constant of GaN (a = 3.184 Å). About a quarter of each plane's cations are Al, at random, but its band edges are an ordered alloy's. The film is one small network of about 3.0 g/cm³, which stands in for the glass. 10% of its atoms are H, which its band edges and permittivity leave out. Interface 1 has ten Ga–N and three Al–N bonds to the film. Interface 2 has seven N–Si bonds to the film, with three threefold N atoms left unbonded to it. Both faces' bonding was chosen by counting electrons, to fill every bond and to offset the crystal's polarisation. In r²SCAN the highest filled level, which lies mostly on N in the film, is 0.5 eV over the channel's valence edge. The cell has one twofold N atom, five fourfold N atoms and one fivefold Si atom. The cell has the bonds of a model of Si₃N₄ on the polar faces of GaN. That is one of 48 networks that were annealed by switching bonds under a model of springs, with 21 H atoms on chosen sorts of site. The learned potential PET-MAD relaxed the lowest, and r²SCAN chose among eight for a low energy, a clean gap, a small field in the channel and a usual density. The cell was aged until 47 anneals and pushes with PET-MAD proposed nothing that r²SCAN put 0.01 eV lower. r²SCAN then relaxed its atoms and its period. A real interface has many local structures, and this is only one.", "method": "Plane-wave PAW DFT in our DFT code, with waves that fade out about a cutoff of 510 eV and end at 561, the one k-point (¼, ¼, ¼) and 0.01 eV of Gaussian smearing. The meta-GGA r²SCAN and the screened hybrid HSE06 each relaxed all the atoms, at a fixed lattice. The learned potential PET-MAD, which knows no charge, relaxed 52 starts near this site and proposed 10 forms. Rough neutral single points, and then the relaxed states' orbitals, suggested which charges could be stable with the Fermi level between about 0.0 and 4.0 eV on HSE06's scale below. No charge past ±4 was tried, nor past ±2 in a cell that differs from the clean one only by an O atom or an added H. r²SCAN relaxed the likeliest forms, and some that were built by rule, with the charge +1 or 0. In each charge that it held, it also relaxed any new form among the lowest two that another learned potential found from those forms and 32 or more distortions. That search had two rounds, whose starts and forms are counted together, repeats included. The second had more and other distortions, and handed up to twice as many forms to r²SCAN. HSE06 relaxed the lowest of them and further starts, with the charge +1, 0 or −1. Each charge's lowest state was then solved again, in every functional, with a free spin and a search for lower electronic states. A charge counts only if it stays at the defect. Its periodic images are removed by this study's own solution of Komsa and Pasquarello's model, with a Gaussian charge and a fitted dipole between layers of calculated permittivity, lined up at the far atoms. As a check, HSE06 relaxed each state again in a cell of twice the area, without that search. A layer's band edges are calculated apart, in the same functional on a k-mesh, and lined up by the potential at its inner atoms. They are the bulk material's, and lack a thin layer's confinement, though a monolayer's are those of the lone sheet. A crystal's have r²SCAN's shift from spin–orbit coupling, which nothing else has, and a glass's lie in the tails of its bands. No energy has vibrations or temperature.", "known_errors": "Against 10 measured levels of dangling bonds at Si and SiC under SiO₂, HSE06 was 0.58 eV off on average (28% of the gap). That failed our check, as it did no better between like cases than predicting no change. On Si its +1/0 levels were on average 0.31 eV too low (28%), and its 0/−1 levels 0.13 eV too high (12%). On SiC those of a C adatom over a second-layer C, which may not be the measured centre, were 2.01 eV too high (62%). On the hollow site, which was tried afterwards, its +1/0 level was 0.43 eV too low (13%), and its 0/−1 level 0.92 eV too high (28%). Against 46 measured levels of main-group defects in bulk crystals, placed in the middle of such stacks' channels, HSE06 gave a value for 43, and was 0.13 eV off on average (7% of the gap). That missed our marks, but beat predicting no change between like cases. Against 24 measured levels of transition metals placed likewise, HSE06 was 0.18 eV off on average (13% of the gap). That passed our check. Against 9 measured levels in insulators, which are less surely assigned, HSE06 gave a value for 7, and was 0.54 eV off on average (8% of the insulator's calculated gap), mostly too low. That missed our marks, but beat predicting no change between like cases. Against 36 measured valence offsets at insulators, HSE06 was 0.73 eV off on average (36% of their size), mostly too low. That missed our marks, but beat predicting no change between like cases. HSE06's isotropic hyperfine couplings were a median of 22% from 9 measured ones. That missed our marks, but beat predicting no change between like cases. This stack's HSE06 barrier for holes from Al₀.₂₅Ga₀.₇₅N into amorphous Si₃N₄, at its (0001) face, is 0.83 eV (19% of the latter layer's calculated gap) under one laboratory's measurement. This stack's HSE06 barrier for electrons from Al₀.₂₅Ga₀.₇₅N into amorphous Si₃N₄, at its (0001) face, is 0.70 eV (94%) over one laboratory's measurement. At the nitride's K centre (a dangling bond on Si with three N behind it), HSE06 had the neutral's spin on that Si, as measured, at 6 of 6 sites, and the measured negative U at 2 of 6 sites (with no value at 1). The mean of its two levels was 1.22 eV too low (27% of the gap). This is no independent check. A 4×4 k-mesh moved r²SCAN's formation energies of seven defects by up to 0.03 eV (about 1%) in a stack on Si that is 12 Å wide, and a Si vacancy's by 0.18 eV (about 5%) in one of 11 Å. The search for forms had one round unless the method says two, and it can miss a lower one, above all in a glass. After one round, a harder search put some charge over 0.1 eV lower in r²SCAN in 18 of 70 random defects, by 0.55 eV on average (19% of those formation energies) and up to 1.3. After two, a third round did so in 8 of 50 others, by 0.47 eV on average (23% of those formation energies) and up to 1.0. A state with fewer than two unpaired electrons had our DFT code's light search for lower electronic states, and its standard one lowered none of 180 such states. In 139 defects, VASP's r²SCAN levels on the same structures differed by 0.02 eV on average (0.8% of the first layer's HSE06 gap).", "notes": ["None of the other charges that were tried gave HSE06 a deep level in that range. This cell can't show a shallow level.", "In HSE06 the valence band of amorphous Si₃N₄ reaches into the gap of Al₀.₂₅Ga₀.₇₅N, to 0.83 eV, so a level or a Fermi level under that lies in that band."], "conventions": "Edges, levels and orbitals count from each functional's own valence edge of Al₀.₂₅Ga₀.₇₅N, where that layer comes nearest to the defect. A formation energy has the Fermi level there, and exchanges atoms with Si and α-Ga. A solid element has its r²SCAN structure, a dense k-mesh, and no spin unless it's Cr, Mn, Fe, Co or Ni. A hybrid's energy for a metal is a doubtful zero, as the program often warned there of an unstable state, and its search lowered Co and Ni by 0.1 to 0.3 eV an atom. Atoms keep their numbers in the clean stack. The near atoms' places count from the defect's centre, with z across the layers. Each is at its periodic image nearest that, so a bond may cross the cell's edge. An IAO charge is an atom's charge in our DFT code's intrinsic atomic orbitals.", "the_site_in_the_clean_stack_in_HSE06": {"atoms": [{"atom": "Ga78", "bonds_angstrom": ["N 1.949", "N 1.960", "N 1.962", "N 1.962"], "bond_angles_degrees": [105.9, 108.7, 109.4, 110.9, 110.9, 111.1], "iao_charge": 0.85}]}, "band_edges_eV": {"HSE06": {"Al₀.₂₅Ga₀.₇₅N": {"valence": 0.0, "conduction": 3.72}, "amorphous Si₃N₄": {"valence": 0.83, "conduction": 5.27}}, "HISS": {"Al₀.₂₅Ga₀.₇₅N": {"valence": 0.0, "conduction": 4.6}, "amorphous Si₃N₄": {"valence": 0.75, "conduction": 6.03}}, "TASK": {"Al₀.₂₅Ga₀.₇₅N": {"valence": 0.0, "conduction": 3.68}, "amorphous Si₃N₄": {"valence": 0.93, "conduction": 5.44}}, "r²SCAN": {"Al₀.₂₅Ga₀.₇₅N": {"valence": 0.0, "conduction": 2.9}, "amorphous Si₃N₄": {"valence": 0.87, "conduction": 4.43}}, "G₀W₀ from HSE06, in the bulk crystal, on HSE06's scale, with no like correction to the defect's levels": {"known_error": "G₀W₀'s edges aren't shown to be better than the hybrids'. It has no vertex terms or vibrations, its gap of Si is 1.41 eV, or 26% over the 1.12 measured at room temperature, and a start from r²SCAN made seven crystals' gaps 6 to 15% narrower.", "Al₀.₂₅Ga₀.₇₅N": {"valence": -0.83, "conduction": 3.66}}}, "lowest held charges as the Fermi level rises through the gap of Al₀.₂₅Ga₀.₇₅N": {"HSE06": ["+1"], "HISS": ["+1"], "TASK": ["+1"], "r²SCAN": ["+1"]}, "charge_states": [{"charge": "+1", "formation_energy_eV": {"HSE06": -3.46, "HISS": -3.85, "r²SCAN": -2.86}, "in_HSE06": {"net_spin_moment_mu_B": 0, "atoms": [{"atom": "Si293", "bonds_angstrom": {"N64": 1.782, "N93": 1.79, "N65": 1.792, "N62": 1.792}, "bond_angles_degrees": [106.5, 108.7, 109.0, 110.7, 110.9, 111.0], "iao_charge": 1.44}], "new_bonds_angstrom": {"N62–Si293": 1.79, "N64–Si293": 1.78, "N65–Si293": 1.79, "N93–Si293": 1.79}, "largest_move_of_a_host_atom_angstrom": {"within 5 Å": 0.17, "beyond": 0.04}, "included_correction_for_periodic_images_eV": 0.11, "near_atoms_angstrom": {"Si293": [0.0, 0.0, 0.0], "N64": [1.21, -1.19, -0.55], "N93": [0.04, -0.03, 1.79], "N65": [0.39, 1.64, -0.62], "N62": [-1.64, -0.46, -0.55], "Ga49": [1.32, -1.28, -2.54], "N33": [0.0, 0.01, -3.14], "Ga110": [0.45, 1.78, 2.55], "Al88": [-3.05, 0.77, 0.01], "Al81": [-0.86, 3.03, -0.03], "Al109": [1.33, -1.29, 2.55], "Ga47": [-1.75, -0.52, -2.57], "Ga107": [-1.74, -0.53, 2.58], "Ga83": [2.21, 2.26, 0.0], "Ga76": [-2.17, -2.32, 0.04], "Ga80": [3.09, -0.77, 0.01], "Al50": [0.46, 1.76, -2.62]}}, "change of HSE06's formation energy in a cell of twice the area, eV": 0.0}], "to_add_to_HSE06's_formation_energies_eV": {"with Si from amorphous Si₃N₄ that is in equilibrium with the element N": 2.1}, "HSE06's levels beyond that range, without the electronic search, eV": {"+1/−1": 5.06}, "charges_tried_and_not_held": {"HSE06": {"0": "an electron lay in the stack's own empty states, wholly or in part"}, "r²SCAN": {"0": "an electron lay in the stack's own empty states, wholly or in part"}}, "agreement_of_the_functionals": {"formation_energies_of_one_sign": "1 of 1"}, "run_times": ["r²SCAN relaxation in our DFT code (292 atoms): 58 s on 16 vCPUs (AMD EPYC).", "search of the defect's forms with the learned potential PET-MAD, 2 runs (292 atoms): 279 to 392 s each on 16 vCPUs (AMD EPYC).", "r²SCAN single point with a search for lower states in our DFT code (292 atoms): 137 s on 16 vCPUs (AMD EPYC).", "r²SCAN rough single points on the proposed forms in our DFT code, 2 runs (292 atoms): 38 to 144 s each on 16 vCPUs (AMD EPYC 9755).", "r²SCAN relaxation in our DFT code, 5 runs (292 atoms): 14 to 23 s each on one H100.", "relaxations with a learned potential, and not DFT, 2 runs (292 atoms): 5 to 7 s each on one shared H100.", "r²SCAN single point with a search for lower states in our DFT code (292 atoms): 15 s on one H100.", "HSE06 relaxation in our DFT code (292 atoms): 342 s on 16 vCPUs (AMD EPYC).", "HSE06 single point with a search for lower states in our DFT code (292 atoms): 37 s on one H200.", "HSE06 relaxation in our DFT code, 5 runs (292 to 584 atoms): 15 to 40 s each on one H100.", "HSE06 single point with a search for lower states in our DFT code (292 atoms): 36 s on one H100.", "HISS single point with a search for lower states in our DFT code (292 atoms): 53 s on one H100.", "HISS single point with a search for lower states in our DFT code (292 atoms): 59 s on one H200.", "TASK single point with a search for lower states in our DFT code (292 atoms): 13 s on one H100.", "TASK single point with a search for lower states in our DFT code (292 atoms): 134 s on 16 vCPUs (AMD EPYC).", "HSE06 relaxation in our DFT code (584 atoms): 32 s on one H200."]}